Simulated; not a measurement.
{"formula": "AgCuS", "space_group": "Pnma", "property": "barrier to an ion's migration", "of": {"ion": "Ag", "charge": 1, "mechanism": "interstitial", "path": "the easiest that leads in all three directions"}, "method": {"name": "r²SCAN in a supercell, on paths from nudged elastic bands in the learned potential PET-MAD", "program": "The DFT code, with UPET 0.3.1 and ASE 3.30 for the paths", "known_error": "For insulators' own interstitials we have compared only four barriers with measurements, and plain r²SCAN was 0.2 to 0.4 eV too low for F in three fluorites, and 0.06 for Ag in AgBr."}, "notes": ["The barrier is the least energy, above the lowest form of one isolated interstitial, at which the hops that were found join into one network in three directions. The energy to make the interstitial, its binding to other defects, and zero-point motion are left out.", "The supercell has 48 atoms and repeats every 10.3 Å, with the crystal's lattice held. The interstitial is made by adding Ag⁺, against a uniform background charge, so no polaron goes with it.", "The potential's own figures and the hops' lengths come from structures that the learned potential PET-MAD relaxed and DFT didn't. The potential was trained on r²SCAN, and has no notion of charge.", "The search follows a limited number of forms and hops, and can miss a lower path.", "Fixed settings of the search for hops, unless a run says otherwise: BFGS relaxes the defect's forms to 0.015 eV/Å or for 150 steps, whichever comes first. Each hop is first relaxed halfway along, in up to 5 of the roomiest ways past the atoms in between. Only hops that may bear on a barrier, and a few more, get a band, by one of those ways. Another way gets one only if its middle lies below that band's top, so a lower way can be missed. A band starts with 5 to 9 images between its ends, and has springs of 1 eV/Å² and the improved tangent. FIRE moves it to 0.3 eV/Å or for 25 steps, and then, with its top image climbing and looser limits for the others, to 0.04 eV/Å or for 80 steps. A band that passes a resting place is split there. A top image that hasn't settled is then moved on its own, by BFGS. A hop is given up if its ends relax to other places, if over 0.12 eV/Å is left on its top image, or if an atom jumps over 2.2 Å between images. In a larger cell BFGS relaxes each form and saddle to 0.01 eV/Å or for 110 steps, with a saddle kept from moving along its unstable mode, or along its band if none is found. It counts as lost there if its fastest atom's distance to one of its 4 nearest neighbours changes by over 0.3 Å. Any band still running 120 minutes into the search is stopped, and so is any relaxation at 180 minutes.", "Fixed settings of the denser bands in PET-MAD: up to 12 hops that still have no saddle, and may decide the easiest path or the barrier that was asked for, get such bands from two starts, and keep the lower. Those have 7 to 35 images between their ends, whatever number the run has set, and springs of 5 eV/Å². FIRE moves them whole for up to 250 steps, and only then do their top images climb, by BFGS. They are given up 220 minutes into the search, and in this potential the search's other two limits on time are 180 minutes longer than usual.", "Fixed settings of DFT's correction of a hop: it takes up to 10 quasi-Newton steps, which start from the potential's force constants and move no atom over 0.2 Å. They end once the next is predicted to change the energy by under 0.02 eV, or 0.06 after the last that is allowed, and that change is added. A saddle whose first forces reach 0.15 eV/Å (rms) is also tested by a step off it, if any step is left.", "The remaining notes are on the crystal's structure and ground state.", "A measured crystal that otherwise matches it is reported with a distortion to a lower symmetry, which the calculated one lacks.", "r²SCAN puts Cu's and Ag's filled d levels too high, so such a compound's gap is typically 0.6 to 1.1 eV too narrow, and can close."], "caution": "Some of these results are doubtful; see the notes after them.", "values": {"barrier_in_all_three_directions_eV": 0.67, "hops_calculated_in_DFT": [{"between": "form A and form B", "atoms_move_by_Å": [4.46, 2.42], "saddle_above_the_lowest_form_eV": 0.67}, {"between": "form B and form B", "atoms_move_by_Å": [4.63, 2.42], "saddle_above_the_lowest_form_eV": 0.69}, {"between": "form A and form B", "atoms_move_by_Å": [4.73, 2.35], "saddle_above_the_lowest_form_eV": 0.69}, {"between": "form B and form B", "atoms_move_by_Å": [4.7, 2.42], "saddle_above_the_lowest_form_eV": 0.69}, {"between": "form A and form A", "length_Å": 5.23, "direction": "along ⟨101⟩", "saddle_above_the_lowest_form_eV": 0.7}, {"between": "form A and form B", "atoms_move_by_Å": [4.28, 2.74], "saddle_above_the_lowest_form_eV": 0.7}, {"between": "form A and form B", "atoms_move_by_Å": [4.7, 2.33], "saddle_above_the_lowest_form_eV": 0.71}, {"between": "form B and form B", "atoms_move_by_Å": [4.04, 2.42], "saddle_above_the_lowest_form_eV": 0.71}, {"between": "form A and form A", "atoms_move_by_Å": [4.24, 2.35], "saddle_above_the_lowest_form_eV": 0.71}, {"between": "form B and form B", "atoms_move_by_Å": [4.51, 2.67], "saddle_above_the_lowest_form_eV": 0.71}, {"between": "form B and form B", "atoms_move_by_Å": [4.55, 2.67], "saddle_above_the_lowest_form_eV": 0.71}, {"between": "form A and form B", "atoms_move_by_Å": [4.46, 2.67], "saddle_above_the_lowest_form_eV": 0.71}, {"between": "form A and form B", "length_Å": 5.3, "saddle_above_the_lowest_form_eV": 0.71}, {"between": "form A and form B", "atoms_move_by_Å": [4.63, 2.33], "saddle_above_the_lowest_form_eV": 0.72}, {"between": "form B and form B", "atoms_move_by_Å": [4.04, 2.67], "saddle_above_the_lowest_form_eV": 0.72}, {"between": "form B and form B", "length_Å": 4.9, "direction": "in the ac plane", "saddle_above_the_lowest_form_eV": 0.72}, {"between": "form B and form B", "atoms_move_by_Å": [4.51, 2.42], "saddle_above_the_lowest_form_eV": 0.72}, {"between": "form B and form B", "atoms_move_by_Å": [4.63, 2.67], "saddle_above_the_lowest_form_eV": 0.72}, {"between": "form B and form B", "atoms_move_by_Å": [4.7, 2.67], "saddle_above_the_lowest_form_eV": 0.73}, {"between": "form A and form A", "atoms_move_by_Å": [4.24, 2.33], "saddle_above_the_lowest_form_eV": 0.73}, {"between": "form A and form A", "atoms_move_by_Å": [4.46, 2.33], "saddle_above_the_lowest_form_eV": 0.73}, {"between": "form A and form A", "atoms_move_by_Å": [4.46, 2.33], "saddle_above_the_lowest_form_eV": 0.73}, {"between": "form A and form B", "atoms_move_in_step": false, "atoms_move_by_Å": [4.46, 2.74], "saddle_above_the_lowest_form_eV": 0.73}, {"between": "form A and form B", "length_Å": 5.37, "saddle_above_the_lowest_form_eV": 0.73}, {"between": "form A and form B", "atoms_move_in_step": false, "atoms_move_by_Å": [4.55, 2.35], "saddle_above_the_lowest_form_eV": 0.8}, {"between": "form A and form B", "atoms_move_by_Å": [4.51, 2.33], "saddle_above_the_lowest_form_eV": 0.81}, {"between": "form B and form B", "length_Å": 5.28, "direction": "along ⟨111⟩", "saddle_above_the_lowest_form_eV": 0.82}, {"between": "form A and form B", "length_Å": 4.99, "direction": "along ⟨212⟩", "saddle_above_the_lowest_form_eV": 0.83}], "energy_above_the_lowest_form_eV": {"form A": 0.0, "form B": 0.06}, "neighbours_of_the_ion_that_moves_farthest": {"at_the_limiting_saddle": "3 S at 2.55 to 2.91 Å and 4 Cu at 2.72 to 3.02 Å", "nearest_other_atom_there": "Ag at 2.78 Å", "nearest_S_there_had_they_not_moved": "2.47 to 3.01 Å"}, "by_the_learned_potential_alone": {"barrier_in_all_three_directions_without_size_correction_eV": 0.59, "energies_along_the_limiting_hop_without_size_correction_eV": [0.0, 0.06, 0.14, 0.23, 0.32, 0.25, 0.32, 0.23, 0.19, 0.26, 0.15, 0.2, 0.24, 0.17, 0.17, 0.24, 0.22, 0.28, 0.18, 0.25, 0.22, 0.28, 0.22, 0.17, 0.22, 0.21, 0.23, 0.44, 0.45, 0.49, 0.51, 0.59, 0.29, 0.06, 0.02, 0.02, 0.08], "limiting_hop_bows_by_Å": 2.1}}, "structure": {"cell": {"a": 8.156, "b": 3.98, "c": 6.577}, "sites": [["Ag", "4c", 0.0127, 0.25, 0.1787], ["Cu", "4c", 0.24, 0.25, 0.8015], ["S", "4c", 0.2268, 0.25, 0.4519]], "relaxed_in": "r²SCAN", "starting_structure": "a measured one from the Crystallography Open Database"}, "ground_state": {"method": "r²SCAN", "program": "dft", "energy_above_hull_meV_per_atom": 17, "magnetic_order": "none"}, "notes_on_the_results": {"notes": ["As the potential relaxes it in this supercell, without DFT, the interstitial can rest in several forms. Form A is at (0.00, 0.00, 0.50), with 2 S at 2.40 Å, 4 Cu at 2.70 to 3.04 Å and 2 Ag at 2.84 Å. Form B, which is 0.07 eV higher, is at (0.03, 0.75, 0.46), with 3 S at 2.41 to 2.67 Å, 2 Cu at 2.57 to 2.84 Å and 3 Ag at 2.83 to 2.92 Å.", "The path passes a resting place that DFT didn't calculate, and that the potential, on a structure that it alone relaxed, puts within 0.15 eV of the lowest form. If DFT had it lower than that form, the barrier would be higher by the difference. For the interstitial, DFT's energy is that of a structure which the potential relaxed and DFT didn't, since DFT's forces on it were already small. The path also needs 1 other kind of hop, with a lower saddle, which this calculation left to the potential. As the potential relaxes it, the path of the 0.67 eV hop bows 2.1 Å, so there may be other ways between its ends, which weren't followed.", "The barrier isn't corrected for the strain between the defect and its periodic copies, which is often worth 0.1 eV. The potential's correction, from a cell of 288 atoms (17.4 Å), wasn't applied, since not every form and saddle could be followed into that cell. By a sum over point charges, the charge's interaction with its copies makes the barrier too high by about 0.4 eV divided by the static permittivity, which wasn't calculated.", "In the potential, and before any correction for the cell's size, the limiting hop has a resting place on the way, 0.44 eV below the saddle.", "On the potential's interstitial and saddle, r²SCAN found forces of 0.08 eV/Å (rms). Relaxing the saddle in r²SCAN moved atoms by up to 0.11 Å. That took 1 step for the saddle.", "Of 40 candidate hops, the potential has a finished band for 37. With no correction for the cell's size, it has the limiting hop's top at 0.59 eV. The lowest hops that this calculation left to the potential are one from form A to form B, of 1.03 Å, with its top at 0.08 eV; one from form A to form B, in which 2 atoms move together, by 4.55 and 2.74 Å, at 0.32 eV; one from form B to form B, in which 2 atoms move together, by 4.19 and 2.42 Å, at 0.32 eV. Those with no finished band include one from form A to form B, in which 2 atoms move, by 4.24 and 2.67 Å, whose roughly relaxed middle lies at 0.81 eV.", "The easiest path, which crosses the crystal along b, takes 0.05 eV with a size correction, by a calculation that rests partly on structures which only the potential relaxed.", "In the supercell the potential has 0.08 eV for the saddle that limits its own easiest path, and on the same structures, with no atom moved, a second potential, PET-OMat, has 0.03 eV.", "The remaining notes are on the crystal's structure and ground state.", "The crystal's relaxation began in space group Pmc2_1 with 12 atoms in the primitive cell, and ended within 0.03 Å of the higher symmetry of space group Pnma."]}, "run_times": {"this_property": ["The learned potential PET-MAD, relaxations and nudged elastic bands for an interstitial's hops, then single points of the smaller cell in PET-OMat (49 atoms, at least 37 paths, minima and saddles relaxed again with 289 atoms): 3.5 h on 16 vCPUs (AMD EPYC).", "The learned potential PET-MAD, finite-difference Hessian to precondition DFT's steps, 30 runs (49 atoms): 25 to 41 s each on 4 vCPUs, summing to 16 min.", "r²SCAN single point, 59 runs (49 atoms, 9 k-points, charged cell): 11 to 66 s each on 16 vCPUs, summing to 20 min.", "Together these used 63 vCPU-hours."]}}